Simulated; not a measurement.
{"formula": "BaAuF4", "space_group": "I4/mcm", "property": "a calculation that gave no result", "of": {"calculation": "magnetocrystalline anisotropy", "settings": {"functional": "r2SCAN", "self-consistent": false}}, "method": {"name": "magnetocrystalline anisotropy, for the crystal as relaxed in r²SCAN", "program": "dft"}, "notes": ["The remaining notes are on the crystal's structure and ground state.", "With spin–orbit coupling a gap in r²SCAN is usually too narrow, so it needn't be nearer the real one than the gap without.", "r²SCAN can choose the wrong magnetic order, or give one to a crystal that really has none."], "caution": "The crystal's structure or ground state is in some doubt; see the notes after the results.", "structure": {"cell": {"a": 6.178, "c": 11.395}, "sites": [["Ba", "4a", 0, 0, 0.25], ["Au", "4d", 0, 0.5, 0], ["F", "16l", 0.1732, 0.6732, 0.1288]], "relaxed_in": "r²SCAN", "starting_structure": "a calculated one from the Alexandria database"}, "ground_state": {"method": "r²SCAN", "program": "dft", "energy_above_hull_meV_per_atom": 71, "magnetic_order": "antiferromagnetic"}, "notes_on_the_results": {"notes": ["The anisotropy is not settled, since the spins' response to spin–orbit coupling could not be solved in second variation. Self-consistent runs, which don't need that response, weren't made.", "The remaining notes are on the crystal's structure and ground state.", "Without a U, the gap in r²SCAN of a compound with moments on an open d shell can be several times too narrow."]}, "run_times": {"this_calculation": ["r²SCAN single point with force-theorem magnetic anisotropy, stopped by an error (24 atoms, 32 k-points, spin-polarised): 42 s on 16 vCPUs (AMD EPYC).", "r²SCAN single point (24 atoms, 32 k-points, spin-polarised): 29 s on 4 vCPUs (AMD EPYC).", "pymatgen, Ewald sums of magnetic dipoles: 1 s on 4 vCPUs (AMD EPYC).", "Together these used 13 vCPU-minutes."]}}